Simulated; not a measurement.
{"formula": "Hf2ZrNiPd3As4", "space_group": "Pm", "property": "electric field gradients and quadrupole couplings", "method": {"name": "r²SCAN", "program": "our DFT code", "known_error": "In our tests on 74 crystals, 83 quadrupole couplings of various elements lay typically 10% from the measured ones, and within 25% four times in five, though small ones can be far off."}, "notes": ["The gradients are for atoms at rest. Vzz is the tensor's principal value of largest size. A coupling is the size of eQVzz/h, for the isotope's tabulated quadrupole moment Q (Stone, IAEA, INDC(NDS)-0833, 2021). A site's number counts its element's sites in the structure's order.", "Spin–orbit coupling is left out, which can move the gradients at and beside Hf. In our tests it moved some heavy elements' by next to nothing, and Bi's in Bi₂Se₃ by over half.", "The gradient at Ni is less sure than the known error says. In our repeats of gradients over 0.3 × 10²¹ V/m² that passed our other checks, our DFT code's and VASP's sizes differed by over a quarter at 17 of 48 sites of Ni and 12 of 44 of Ir, against 4% of all others."], "caution": "Some of these results are doubtful; see the notes after them.", "values": {"sites": {"Hf1": {"Vzz_1e21_V_per_m2": -7.67, "asymmetry": 0.22, "isotope": "177Hf", "quadrupole_coupling_size_MHz": 625, "highest_NQR_line_MHz": 133}, "Hf2": {"Vzz_1e21_V_per_m2": -9.27, "asymmetry": 0.3, "isotope": "177Hf", "quadrupole_coupling_size_MHz": 755, "highest_NQR_line_MHz": 160}, "Zr": {"Vzz_1e21_V_per_m2": 5.02, "asymmetry": 0.97, "isotope": "91Zr", "quadrupole_coupling_size_MHz": 21.4, "highest_NQR_line_MHz": 5.68}, "Ni": {"Vzz_1e21_V_per_m2": 0.83, "asymmetry": 0.62, "isotope": "61Ni", "quadrupole_coupling_size_MHz": 3.27, "highest_NQR_line_MHz": 1.74}, "Pd1": {"Vzz_1e21_V_per_m2": null}, "Pd2": {"Vzz_1e21_V_per_m2": null}, "Pd3": {"Vzz_1e21_V_per_m2": null}, "As1": {"Vzz_1e21_V_per_m2": -2.13, "asymmetry": 0.55, "Vzz_axis": "along b", "isotope": "75As", "quadrupole_coupling_size_MHz": 16.0, "highest_NQR_line_MHz": 8.42}, "As2": {"Vzz_1e21_V_per_m2": 16.2, "asymmetry": 0.97, "isotope": "75As", "quadrupole_coupling_size_MHz": 122, "highest_NQR_line_MHz": 69.8}, "As3": {"Vzz_1e21_V_per_m2": 12.3, "asymmetry": 0.14, "Vzz_axis": "towards a neighbouring Pd", "isotope": "75As", "quadrupole_coupling_size_MHz": 92.8, "highest_NQR_line_MHz": 46.6}, "As4": {"Vzz_1e21_V_per_m2": 3.76, "asymmetry": 0.27, "Vzz_axis": "at 55° to its shortest bond (to Ni)", "isotope": "75As", "quadrupole_coupling_size_MHz": 28.3, "highest_NQR_line_MHz": 14.3}}}, "structure": {"cell": {"a": 6.527, "b": 3.887, "c": 7.565, "beta": 90.54}, "sites": [["Hf", "1a", 0, 0, 0], ["Hf", "1a", 0.4983, 0, 0.1425], ["Zr", "1b", 0.5708, 0.5, 0.5148], ["Ni", "1a", 0.89, 0, 0.373], ["Pd", "1a", 0.4119, 0, 0.7659], ["Pd", "1b", 0.179, 0.5, 0.2669], ["Pd", "1b", 0.687, 0.5, 0.8895], ["As", "1a", 0.2739, 0, 0.4554], ["As", "1a", 0.8241, 0, 0.682], ["As", "1b", 0.2739, 0.5, 0.9424], ["As", "1b", 0.7899, 0.5, 0.2114]], "relaxed_in": "r²SCAN", "starting_structure": "a calculated one from the Open Quantum Materials Database"}, "ground_state": {"method": "r²SCAN", "program": "our DFT code", "energy_above_hull_meV_per_atom": 25, "magnetic_order": "none"}, "notes_on_the_results": {"notes": ["In 10²¹ V/m², Vzz comes out as −2.82 (asymmetry 0.02) at Pd1, +1.73 (asymmetry 0.24) at Pd2 and +3.1 (asymmetry 0.38) at Pd3. That isn't given as a value, since it's what is left of large parts that cancel, on which our codes have disagreed.", "By Löwdin's projections, As2's p orbital along the axis of Vzz holds 1.15 electrons, and the two across it 1.31 each on average; As3's p orbital along the axis of Vzz holds 1.19 electrons, and the two across it 1.31 each on average; As4's p orbital along the axis of Vzz holds 1.29 electrons, and the two across it 1.30 each on average. These counts move charge from anions to cations, so they compare only between sites with like neighbours, and to about 0.03 electron. In our tests an imbalance of under 0.2 electron followed the gradient poorly.", "At Hf1, Hf2, Zr and Ni, a coarser mesh of k-points may change the gradient by up to a quarter, or by 0.04 × 10²¹ V/m² where it is small.", "Where the asymmetry is near 1, Vzz's sign and axis say little."]}, "run_times": {"this_property": ["Our DFT code, r²SCAN single point with electric field gradients, 2 runs (11 atoms): 46 s (448 k-points) and 70 s (924 k-points) on 16 vCPUs (Intel Xeon).", "Our DFT code, r²SCAN single point (11 atoms, 448 k-points): 51 s on 16 vCPUs (Intel Xeon).", "Together these used 45 vCPU-minutes."]}}